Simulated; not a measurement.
{"material": "amorphous Ge₁₄Te₈₆", "family": "infrared chalcogenide glasses", "design": {"base": "Te", "second": "Ge", "second_percent": 14, "third": null, "third_percent": 0, "fourth": null, "fourth_percent": 0}, "nominal_atomic_percent": {"Ge": 14.0, "Te": 86.0}, "method": "One cell of this glass, which learned potentials quenched from the melt and DFT then relaxed. One cell's values scatter about the glass's. The melts were cooled under a load, which was chosen to bring six trial glasses near their measured densities. So fast a quench leaves more disorder than a real glass has, and the composition may really crystallise or unmix. The cells were relaxed in r²SCAN+rVV10 at one k-point, without spin, first by VASP and then more tightly by our DFT code, which moved this cell's atoms by up to 1.21 Å. The density, the neighbours, the spectrum and HSE06's levels are our DFT code's, of the cells as it left them. The moduli, the formation energy and any dielectric constant are VASP's, of the cells as VASP had left them. A cell counts as relaxed if no force is over 0.15 eV/Å. A learned potential proposes how the ions follow a strain or a field, and directions in which it slides are pinned. That can leave one cell's modulus a fifth too high. The moduli are Voigt's averages, an upper bound. Neighbours are counted within 0.4 Å of the sum of their covalent radii but not across four-membered rings, and their means are over the atoms. The mean bond length averages each kind of bond's median. The formation energy is from the elements' crystals and molecules, whose runs had their own cutoff and k-meshes, with no correction. The electrons' responses are plain r²SCAN's. The spectrum is our DFT code's, of independent electrons on a 2×2×2 mesh, with the empty bands raised by HSE06's shift. Tauc's line is fitted where α is 100,000 to 400,000 per cm. The index is at 1550 nm, from that spectrum alone. The index leaves out the defects' absorption, below the Tauc gap or under 0.25 eV in r²SCAN. A nearly gapless cell's index can be a fifth from the others'. The gap between a cell's HSE06 levels is left out where its gap at Γ in r²SCAN+rVV10 is under 0.25 eV, as such a cell may have a lower state with spin.", "check_against_measurements": {"summary": "Against measurements on chalcogenide films and glasses, this method's mean error, and its root-mean-square error in a change, were: density 3% low and 4% (32 cases, and 1 with no value); Young's modulus 14% low and 20% (32 cases); index 7% high and 11% (18 cases); dielectric constant κ 4% high and 24% (8 cases, and 2 with no value); Tauc gap 22% low and 29% (27 cases). Over amorphous materials of all sorts, they were 1% high and 2% for 50 bond lengths, and 1% high and 13% for 53 coordination numbers. Between like materials the Tauc gap did no better than predicting no change. There were too few cases to judge dielectric constant κ. No formation energy or thermal conductivity was compared. The check didn't have our DFT code's relaxation, spectra and levels, so the errors with those are untested.", "properties": {"density": {"bar": "met", "least_change_taken_as_resolved": "10%"}, "Young's modulus": {"bar": "missed, with an error in a change of 20%, against a bar of 13% and 44% for predicting no change", "least_change_taken_as_resolved": "22%"}, "refractive index": {"bar": "missed, with an error in a change of 11%, against a bar of 3.5% and 22% for predicting no change", "least_change_taken_as_resolved": "13%"}, "mean bond length": {"bar": "missed, with an error in a change of 2.7% among films, against a bar of 2% and 22% for predicting no change", "least_change_taken_as_resolved": "4%"}, "mean coordination number": {"bar": "missed, with an error in a change of 13% (15% among films), against a bar of 10% and 69% for predicting no change", "least_change_taken_as_resolved": "17%"}}, "failed": {"Tauc gap, between like materials": "an error in a change of 29%, against a bar of 9% and 24% for predicting no change"}}, "atoms_in_the_cell": {"Ge": 14, "Te": 86}, "density_g_per_cm3": 5.61, "youngs_modulus_gpa": null, "mean_coordination": 2.44, "mean_bond_length_angstrom": 2.752, "formation_energy_ev_per_atom": 0.087, "refractive_index": null, "tauc_gap_ev": 0.688, "bulk_modulus_gpa": null, "shear_modulus_gpa": null, "hse06_gap_between_levels_at_gamma_ev": null, "failures": ["It gave no response to a field. As VASP had left it, its gap in r²SCAN is under 0.25 eV, which is too narrow for a finite field."], "structure_from_the_learned_potential": {"cubic_cell_side_angstrom": 15.024, "positions_angstrom": {"Ge": [[0.203, 6.585, 5.809], [8.75, 14.866, 7.919], [4.064, 4.144, 13.069], [11.149, 2.367, 1.567], [12.357, 10.073, 0.164], [5.948, 11.364, 14.884], [11.519, 5.032, 12.933], [5.942, 2.14, 10.54], [8.385, 9.658, 13.345], [4.018, 11.524, 9.149], [7.821, 3.112, 13.619], [11.191, 1.412, 13.21], [3.021, 6.467, 8.119], [3.398, 11.07, 2.537]], "Te": [[3.517, 10.4, 0.027], [5.824, 1.357, 3.271], [13.599, 4.616, 11.246], [3.214, 7.77, 10.326], [3.145, 11.655, 11.604], [1.399, 4.581, 8.738], [0.401, 9.642, 9.689], [1.731, 4.555, 1.287], [6.621, 11.361, 12.392], [11.0, 3.868, 3.668], [2.827, 2.018, 3.414], [4.746, 1.394, 7.108], [9.914, 13.65, 2.763], [7.834, 11.309, 9.01], [5.922, 4.625, 11.32], [10.862, 10.396, 12.777], [5.887, 13.318, 8.723], [9.892, 3.303, 11.667], [5.236, 5.241, 7.505], [12.986, 14.248, 14.856], [6.08, 13.744, 0.964], [7.312, 2.295, 8.335], [2.103, 2.736, 12.147], [14.534, 11.861, 1.987], [12.853, 14.649, 7.804], [13.968, 7.178, 3.595], [2.062, 0.629, 5.909], [8.125, 7.236, 12.327], [11.734, 8.165, 5.755], [10.839, 1.04, 9.136], [10.523, 12.553, 7.015], [1.936, 13.784, 14.392], [6.342, 5.306, 1.263], [4.62, 14.993, 13.592], [2.414, 7.942, 6.064], [0.284, 0.884, 14.901], [0.957, 4.08, 5.949], [2.287, 11.406, 7.234], [9.276, 6.975, 2.983], [12.551, 0.308, 2.435], [11.716, 12.276, 4.531], [3.035, 6.412, 13.826], [12.762, 7.404, 0.28], [9.968, 8.755, 8.948], [13.591, 6.854, 7.88], [7.412, 12.452, 3.306], [5.383, 9.294, 9.452], [14.752, 1.51, 8.844], [6.129, 14.524, 5.4], [10.811, 7.505, 11.33], [5.738, 7.256, 14.408], [9.163, 1.251, 0.268], [3.172, 13.719, 2.688], [13.253, 13.541, 11.56], [0.734, 13.676, 4.04], [13.103, 10.955, 8.791], [1.133, 10.073, 3.366], [12.741, 4.304, 6.93], [4.998, 5.528, 4.732], [12.764, 3.431, 14.875], [5.495, 9.494, 6.019], [8.919, 5.957, 6.174], [1.34, 7.295, 2.081], [13.706, 1.545, 11.462], [0.381, 4.848, 13.599], [3.592, 1.146, 10.173], [9.089, 0.878, 5.479], [7.885, 9.928, 0.866], [5.192, 9.322, 3.298], [11.818, 1.703, 5.334], [8.262, 10.564, 6.312], [10.412, 14.135, 11.65], [7.019, 3.671, 4.396], [1.336, 13.754, 11.519], [10.27, 9.529, 3.588], [14.718, 10.398, 13.892], [13.667, 10.183, 6.194], [7.741, 7.059, 8.456], [10.26, 4.373, 8.046], [5.182, 2.903, 0.115], [0.109, 3.173, 3.075], [14.462, 8.399, 11.942], [1.205, 13.793, 8.2], [10.107, 6.723, 0.33], [10.135, 12.791, 14.193], [7.208, 0.741, 12.356]]}}, "structure_relaxed_by_dft": {"cubic_cell_side_angstrom": 15.253, "positions_angstrom": {"Ge": [[0.254, 6.803, 5.966], [8.768, 0.169, 8.092], [4.032, 4.024, 13.49], [11.506, 2.267, 1.304], [12.545, 10.078, 0.187], [6.189, 11.587, 0.046], [11.562, 5.071, 13.08], [5.97, 2.173, 10.606], [8.502, 9.791, 13.603], [4.398, 11.815, 9.513], [7.891, 2.971, 13.649], [11.362, 1.394, 13.198], [3.136, 6.694, 8.386], [3.568, 11.195, 2.656]], "Te": [[3.712, 10.767, 0.077], [5.791, 1.352, 3.549], [13.461, 4.705, 11.134], [3.39, 7.977, 10.635], [3.512, 12.234, 11.942], [1.464, 4.766, 8.876], [0.532, 9.863, 9.964], [1.235, 4.39, 1.216], [6.886, 11.704, 12.787], [11.162, 3.831, 3.322], [2.431, 2.121, 3.447], [4.736, 1.713, 7.109], [10.14, 13.915, 2.735], [8.149, 11.4, 9.085], [5.871, 4.554, 11.675], [11.013, 10.452, 13.034], [6.277, 13.547, 8.886], [9.915, 3.333, 11.754], [5.152, 5.352, 7.478], [13.215, 14.456, 14.827], [6.368, 13.846, 1.392], [7.417, 2.56, 8.485], [1.901, 2.952, 12.518], [14.945, 11.803, 2.302], [12.818, 14.824, 7.751], [14.305, 7.302, 3.683], [2.082, 0.866, 5.981], [8.076, 7.409, 12.619], [12.085, 8.467, 5.8], [11.044, 1.115, 9.246], [10.61, 12.914, 6.982], [1.901, 14.149, 14.622], [6.525, 5.293, 1.571], [4.524, 0.093, 13.791], [2.378, 8.228, 6.413], [0.201, 1.032, 14.85], [1.082, 4.321, 6.169], [2.412, 11.496, 7.873], [9.703, 7.162, 3.315], [12.81, 0.143, 2.231], [11.871, 12.602, 4.53], [3.146, 6.275, 14.454], [12.855, 7.415, 0.29], [9.905, 8.687, 8.941], [13.789, 6.991, 7.966], [7.661, 12.652, 3.583], [5.63, 9.504, 9.802], [14.916, 1.494, 8.811], [6.176, 14.755, 5.609], [10.542, 7.512, 11.402], [5.559, 7.427, 0.153], [9.499, 1.114, 15.249], [3.245, 13.802, 2.978], [13.492, 13.809, 11.601], [0.762, 13.588, 4.23], [13.488, 11.132, 8.956], [1.412, 9.967, 3.438], [12.925, 4.509, 6.87], [5.445, 5.685, 4.248], [13.051, 3.495, 14.872], [5.679, 9.7, 6.247], [8.911, 5.91, 6.306], [1.515, 6.949, 2.321], [14.034, 1.35, 11.434], [0.489, 5.68, 12.397], [3.749, 1.119, 9.691], [9.158, 0.956, 5.537], [7.955, 9.813, 0.904], [5.389, 9.474, 3.536], [11.826, 1.868, 5.232], [8.409, 10.621, 6.36], [10.55, 14.366, 11.715], [7.221, 3.594, 4.831], [1.415, 14.065, 11.505], [10.585, 9.838, 3.705], [14.905, 10.244, 14.123], [13.926, 10.518, 6.319], [7.453, 6.958, 8.417], [10.521, 4.615, 8.16], [5.018, 2.394, 0.092], [15.077, 3.161, 3.275], [14.36, 8.45, 12.046], [1.307, 14.043, 8.471], [10.199, 6.774, 0.611], [10.377, 12.96, 14.289], [7.232, 0.638, 12.31]]}}, "structure_as_vasp_had_left_it": {"cubic_cell_side_angstrom": 15.263, "positions_angstrom": {"Ge": [[0.234, 6.714, 5.846], [8.768, 0.158, 8.105], [4.136, 4.079, 13.492], [11.358, 2.375, 1.418], [12.531, 10.206, 0.18], [6.176, 11.526, 0.019], [11.662, 5.083, 12.991], [5.986, 2.171, 10.616], [8.528, 9.814, 13.545], [4.26, 11.756, 9.441], [7.867, 3.015, 13.724], [11.281, 1.439, 13.314], [3.144, 6.693, 8.21], [3.49, 11.16, 2.63]], "Te": [[3.707, 10.661, 0.066], [5.883, 1.27, 3.512], [13.692, 4.7, 11.145], [3.313, 7.977, 10.452], [3.262, 12.026, 11.846], [1.554, 4.782, 8.893], [0.344, 9.819, 9.953], [1.607, 4.534, 1.209], [6.817, 11.648, 12.761], [11.161, 3.865, 3.539], [2.681, 2.068, 3.507], [4.816, 1.761, 7.092], [10.145, 13.885, 2.813], [8.041, 11.524, 9.054], [5.899, 4.581, 11.609], [11.025, 10.55, 13.015], [6.124, 13.569, 8.971], [9.921, 3.355, 11.79], [5.27, 5.477, 7.377], [13.084, 14.456, 14.91], [6.319, 13.818, 1.322], [7.451, 2.588, 8.499], [2.063, 2.673, 12.733], [14.899, 12.028, 2.182], [12.84, 14.848, 7.852], [14.234, 7.257, 3.586], [2.172, 0.756, 5.973], [8.236, 7.394, 12.559], [12.046, 8.361, 5.819], [11.025, 1.138, 9.318], [10.608, 12.886, 7.025], [1.864, 14.164, 14.597], [6.498, 5.147, 1.549], [4.428, 0.187, 13.818], [2.373, 8.154, 6.184], [0.069, 0.956, 14.959], [1.032, 4.218, 6.158], [2.397, 11.485, 7.678], [9.677, 7.144, 3.211], [12.709, 0.26, 2.334], [11.948, 12.525, 4.614], [3.198, 6.393, 14.269], [12.886, 7.523, 0.239], [10.009, 8.803, 8.986], [13.86, 6.971, 7.928], [7.618, 12.646, 3.569], [5.587, 9.502, 9.763], [14.964, 1.419, 8.948], [6.21, 14.709, 5.607], [10.762, 7.595, 11.447], [5.663, 7.304, 0.04], [9.368, 1.155, 0.1], [3.284, 13.79, 2.894], [13.428, 13.86, 11.74], [0.81, 13.694, 4.2], [13.32, 11.139, 8.939], [1.212, 10.066, 3.352], [13.016, 4.411, 7.022], [5.376, 5.633, 4.358], [12.981, 3.535, 15.016], [5.716, 9.67, 6.143], [9.053, 5.846, 6.314], [1.367, 7.233, 2.067], [13.903, 1.489, 11.509], [0.346, 4.847, 13.265], [3.79, 1.081, 9.633], [9.216, 0.922, 5.549], [8.04, 9.849, 0.843], [5.381, 9.467, 3.443], [11.881, 1.813, 5.356], [8.416, 10.737, 6.294], [10.496, 14.419, 11.782], [7.22, 3.57, 4.79], [1.381, 14.066, 11.498], [10.551, 9.803, 3.735], [14.852, 10.518, 14.088], [13.866, 10.451, 6.335], [7.717, 7.199, 8.367], [10.569, 4.605, 8.255], [5.21, 2.585, 0.167], [0.112, 3.28, 3.243], [14.526, 8.505, 12.152], [1.252, 13.969, 8.443], [10.208, 6.924, 0.492], [10.261, 12.995, 14.338], [7.193, 0.674, 12.382]]}}, "notes_on_the_results": {"why_null": "Values of hse06_gap_between_levels_at_gamma_ev and refractive_index that aren't known to be sound are left out. Values of youngs_modulus_gpa, bulk_modulus_gpa and shear_modulus_gpa that aren't known to be sound are left out."}, "run_times": ["melt and quench on a learned NEP in LAMMPS, and an anneal on PET-MAD-S 1.6, 6 runs (100 atoms): 632 to 961 s each on 4 vCPUs (AMD EPYC, Intel Xeon).", "r²SCAN+rVV10 relaxation in our DFT code, 6 runs (100 atoms): 85 to 532 s each on 8 vCPUs (AMD EPYC, Intel Xeon).", "r²SCAN optical spectrum and HSE06 levels in our DFT code, 6 runs (100 atoms): 245 to 611 s each on 16 vCPUs (Intel Xeon)."]}